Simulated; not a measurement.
{"formula": "VCrCoGa", "space_group": "F-43m", "property": "plasma frequency and Fermi velocity", "method": {"name": "r²SCAN", "program": "The DFT code and BoltzTraP2 26.3.1", "known_error": "In our tests on 28 metals, its plasma frequencies missed the measured ones by 13% in the median and were mostly too high, most of all in the magnets Fe and FeSn, at 1.7 and 2.6 times the measured."}, "notes": ["BoltzTraP2 interpolated the bands from 145 irreducible k-points. The sums over the Fermi surface are at 300 K, without spin–orbit coupling. The plasma frequency is Drude's, unscreened. All electrons are taken to have one mean free path λ, which isn't calculated. Correlations that make electrons heavier are left out.", "These are the figures of the magnetic order that is given, and can change much with that order.", "The remaining notes are on the crystal's structure and ground state.", "r²SCAN puts the magnetic metals Cr, Fe and Co too low in energy beside many of their compounds, so one that has been made can seem unstable, most of all where that element is among its competing phases.", "r²SCAN can give a metal moments that are too large, or that the real one lacks, and can choose the wrong order."], "values": {"plasma_frequency_eV": 2.86, "rms_fermi_velocity_1e5_m_per_s": 1.84, "resistivity_times_mean_free_path_1e-16_ohm_m2": 13.2, "spin_polarisation_of_current_percent": -92}, "structure": {"cell": {"a": 5.831}, "sites": [["V", "4a", 0, 0, 0], ["Cr", "4c", 0.25, 0.25, 0.25], ["Co", "4d", 0.75, 0.75, 0.75], ["Ga", "4b", 0.5, 0.5, 0.5]], "relaxed_in": "r²SCAN", "starting_structure": "a calculated one from the Open Quantum Materials Database"}, "ground_state": {"method": "r²SCAN", "program": "dft", "energy_above_hull_meV_per_atom": 130, "magnetic_order": "ferrimagnetic"}, "notes_on_the_results": {"notes": ["The mean plasma frequency is 0.57 eV for the majority spin and 2.81 eV for the minority spin, which add in squares. In these sums the two spins have 0.02 and 1.13 states per eV and atom, with root-mean-square velocities of 3.14 and 1.82 × 10⁵ m/s. With one relaxation time, the current's spin polarisation is 92%, in favour of the minority spin."]}, "run_times": {"this_property": ["r²SCAN single point with band energies, 3 runs (4 atoms, 16×16×16 k-mesh, spin-polarised): from 28 s (bands at 56 k-points) to 68 s (bands at 320 k-points) on 4 vCPUs (Intel Xeon), summing to 2.1 min.", "BoltzTraP2, band interpolation and Boltzmann transport, 2 runs (4 atoms, 10 bands): 11 s (56 irreducible k-points) and 12 s (145 irreducible k-points) on 4 vCPUs (AMD EPYC).", "Together these used 9.9 vCPU-minutes."]}}